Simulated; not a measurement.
{"formula": "Au2SeS", "space_group": "Cm", "property": "relaxed structure and formation energy", "method": {"name": "r²SCAN+rVV10", "program": "dft", "known_error": "On layered crystals in our tests, it missed measured formation enthalpies by 0.08 eV per atom and volumes by 1.9% on average. Its competing phases and elements may have used any of our builds. Put on one zero, their energies agreed within 0.13 meV per atom in nine of ten, but about one magnetic run in fifty ended in another state."}, "notes": ["The values with spin–orbit coupling rest on a further run, with no atom moved. All the others leave it out.", "The hull is built from a list of measured and predicted phases of these elements, in the same method. Most of those were relaxed by a learned potential and then loosely by DFT, which in a few left the potential's cell as it was.", "In our tests the cohesive energies of 22 transition metals missed by 0.4 eV per atom on average, and a compound carries its elements' errors in proportion.", "A label such as Au1 counts that element's sites, in the structure's order.", "The formation energy is relative to fcc Au, trigonal Se and orthorhombic S₈.", "Our list of phases has no other structure of this formula, so none was compared."], "caution": "Some of these results are doubtful; see the notes after them.", "values": {"formation_energy_eV_per_atom": -0.084, "energy_above_hull_meV_per_atom": 4, "cohesive_energy_eV_per_atom": 3.44, "band_gap_eV": 0.25, "gap_is_direct": false, "least_direct_gap_eV": 1.12, "density_g_per_cm3": 9.32, "volume_Å3_per_atom": 22.5, "magnetic_order": "none", "formation_energy_with_spin_orbit_eV_per_atom": -0.082, "band_gap_with_spin_orbit_eV": 0.21, "least_direct_gap_with_spin_orbit_eV": 1.06, "dimensions_of_bonding": 2, "is_polar": true, "nearest_neighbours_Å": {"Au–S": 2.31, "Au–Se": 2.42}, "neighbours": {"Au1": "1 S at 2.31 Å and 3 Se (1 at 2.42 and 2 at 3.42 Å) [AuSSe₃, with angles of 63, 81, 100 and 179°; 2 more S at 3.47 Å]", "Au2": "2 S at 2.39 Å and 2 Se at 2.48 Å [AuS₂Se₂ square, angles 85 to 97°]", "Se": "6 Au (3 at 2.42 to 2.48 and 3 at 3.42 to 3.52 Å)", "S": "3 Au (1 at 2.31 and 2 at 2.39 Å)"}, "shortest_distances_of_other_pairs_Å": {"Au–Au": 3.53}, "lowest_mixture_of_other_formulas": [{"formula": "AuS", "space_group": "C2/m", "share_of_atoms": 0.5, "formation_energy_eV_per_atom": -0.089, "structure_is_from": "our own calculations"}, {"formula": "AuSe", "space_group": "C2/m", "share_of_atoms": 0.5, "formation_energy_eV_per_atom": -0.088, "structure_is_from": "the Materials Project"}], "energy_above_that_mixture_meV_per_atom": 4}, "structure": {"cell": {"a": 8.284, "b": 3.59, "c": 6.262, "beta": 104.91}, "sites": [["Au", "2a", 0, 0, 0], ["Au", "2a", 0.4996, 0, 0.4857], ["Se", "2a", 0.1581, 0, 0.7236], ["S", "2a", 0.8529, 0, 0.2667]], "relaxed_in": "r²SCAN+rVV10", "before_relaxation": {"source": "a calculated one from the Open Quantum Materials Database", "space_group": "Cm", "cell": {"a": 9.398, "b": 3.648, "c": 6.422, "beta": 102.31}, "sites": [["Au", "2a", 0, 0, 0], ["Au", "2a", 0.4992, 0, 0.4867], ["Se", "2a", 0.1341, 0, 0.7148], ["S", "2a", 0.8765, 0, 0.2757]]}}, "notes_on_the_results": {"notes": ["DFT reaches this structure both by itself and after a learned potential has taken the relaxation's first steps. No distortion of lower symmetry was looked for, except any that an order of spins or orbitals brings, so the crystal may be unstable against one.", "With a gap as narrow as this crystal's, r²SCAN+rVV10 can put the wrong valley lowest, as it does in Ge.", "Through its 3 Se and 1 S, Au1 shares an edge with 1 Au, and corners with 12 Au (Au–S/Se–Au 63 to 158°). Through its 2 Se and 2 S, Au2 shares edges with 3 Au, and corners with 6 Au (Au–S/Se–Au 97 to 158°).", "The strongest bonds, judged by their lengths, form layers, and the shortest contact between those is Au–Se at 3.42 Å.", "No moments survive from a start with parallel spins.", "The band gap is indirect, from a point near k = (0.83, 0, −0.38) to a point near k = (0.98, 0.29, 0.02). The least direct gap lies at a point near k = (0.99, 0.28, 0.01). Here k is in the reciprocal axes of the conventional cell.", "In r²SCAN+rVV10, a gap as narrow as this crystal's is often half the real one, or less."]}, "run_times": {"relaxation_and_ground_state": ["The learned potential PET-MAD, first guess at the structure, which DFT may not use (4 atoms): 14 s on 4 vCPUs (AMD EPYC).", "r²SCAN+rVV10 single point, 5 runs (4 atoms): from 10 s (120 k-points) to 18 s (512 k-points) on 4 vCPUs (AMD EPYC), summing to 66 s.", "r²SCAN+rVV10 relaxation, 3 runs (4 atoms): from 13 s (100 k-points, 6 steps) to 22 s (200 k-points, 7 steps) on 4 vCPUs (AMD EPYC), summing to 50 s.", "r²SCAN+rVV10 relaxation (4 atoms, 450 k-points, 7 steps): 14 s on 16 vCPUs (AMD EPYC).", "r²SCAN+rVV10 single point with band energies (4 atoms, 240 k-points, bands at 371 k-points): 13 s on 16 vCPUs (AMD EPYC).", "r²SCAN+rVV10 single point with band energies, 3 runs (4 atoms, 240 k-points): from 13 s (bands at 41 k-points) to 15 s (bands at 57 k-points) on 4 vCPUs (AMD EPYC), summing to 41 s.", "r²SCAN+rVV10+SOC single point with band energies (4 atoms, 120 k-points, bands at 15 k-points): 23 s on 4 vCPUs (AMD EPYC).", "Together these used 20 vCPU-minutes."]}}